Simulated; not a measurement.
{"formula": "La3SnS6", "space_group": "Cmc2_1", "property": "plasma frequency and Fermi velocity", "method": {"name": "r²SCAN+rVV10", "program": "The DFT code and BoltzTraP2 26.3.1", "known_error": "In our tests on 28 metals, its plasma frequencies missed the measured ones by 13% in the median and were mostly too high, most of all in the magnets Fe and FeSn, at 1.7 and 2.6 times the measured."}, "notes": ["BoltzTraP2 interpolated the bands from 9080 irreducible k-points. The sums over the Fermi surface are at 300 K, without spin–orbit coupling. The plasma frequency is Drude's, unscreened. All electrons are taken to have one mean free path λ, which isn't calculated. Correlations that make electrons heavier are left out."], "caution": "Some of these results are doubtful; see the notes after them.", "values": {"plasma_frequency_eV": 0.99, "rms_fermi_velocity_1e5_m_per_s": 2.82, "resistivity_times_mean_free_path_1e-16_ohm_m2": 156, "lowest_plasma_frequency_eV": 0.14, "highest_plasma_frequency_eV": 1.69, "resistivity_times_mean_free_path_along_best_axis_1e-16_ohm_m2": 53.7, "resistivity_times_mean_free_path_along_worst_axis_1e-16_ohm_m2": null}, "structure": {"cell": {"a": 11.147, "b": 13.753, "c": 6.921}, "sites": [["La", "4a", 0, 0.1007, 0], ["La", "8b", 0.1879, 0.3964, 0.0921], ["Sn", "4a", 0, 0.3336, 0.6041], ["S", "4a", 0, 0.2689, 0.2576], ["S", "4a", 0, 0.4905, 0.8484], ["S", "8b", 0.1602, 0.2438, 0.7861], ["S", "8b", 0.1627, 0.0256, 0.295]], "relaxed_in": "r²SCAN+rVV10", "starting_structure": "a calculated one from the Alexandria database"}, "ground_state": {"method": "r²SCAN+rVV10", "program": "dft", "energy_above_hull_meV_per_atom": 76, "magnetic_order": "none"}, "notes_on_the_results": {"notes": ["The plasma frequency is 1.69 eV along c, 0.16 along b and 0.14 along a, with a root mean square of 0.99. On their own k-mesh, these sums have 0.12 states per eV and atom at the Fermi level.", "The resistivity times λ is 53.7 × 10⁻¹⁶ Ω m² along c, 2700 along b and 4000 along a, with a harmonic mean of 156. A product of over 999 isn't given as a value, since it is only rough, and the k-mesh's noise can make it far too low.", "These figures aren't quite converged: between the two densest k-meshes that were used, the lowest, the middle and the highest plasma frequency differ by 0.03, 0.06 and 0.09 eV, and their root mean square by 5%.", "A plasma frequency under 0.2 eV may be mostly the k-mesh's noise.", "Its free electrons move almost only along one direction. Such a metal often opens a gap by a Peierls distortion, which needs a larger cell or less symmetry than the relaxation allows.", "In this method it has few carriers, whose number rests on a slight overlap of the bands, so these figures are only rough.", "The remaining notes are on the crystal's structure and ground state.", "The ground state's bands, in r²SCAN+rVV10, touch or overlap only slightly, and that functional can close a real gap."]}, "run_times": {"this_property": ["r²SCAN+rVV10 single point with band energies, 23 runs (20 atoms, 90 k-points): from 28 s (bands at 39 k-points) to 6.5 min (bands at 1,135 k-points) on 16 vCPUs (AMD EPYC), summing to 88 min.", "BoltzTraP2, band interpolation and Boltzmann transport, 5 runs (20 atoms, 2 bands): from 2 s (39 irreducible k-points) to 7 s (1,190 irreducible k-points) on 4 vCPUs (Intel Xeon), summing to 15 s.", "BoltzTraP2, band interpolation and Boltzmann transport, 2 runs (20 atoms, 2 bands): 34 s (3,380 irreducible k-points) and 4.2 min (9,080 irreducible k-points) on 32 vCPUs.", "Together these used 26 vCPU-hours."]}}